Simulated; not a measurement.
{"property": "core-level binding energies and their shifts (XPS)", "surface": "bare MgO(100)", "species": "SiH3(NSi2H6) (trisilylamine), adsorbed whole. 1 of its Si is bonded to 1 O of the surface; its N is bonded to 1 Mg of the surface.", "structure_from": "r²SCAN+rVV10 in our DFT code relaxed it, after a search with a learned potential. It's the lowest structure found in which the adsorbate stays whole, but the search also met a lower product of a reaction. In that functional it lies at -1.26 eV from the clean slab and the free adsorbate.", "series": ["Core levels after adsorption of the monoaminosilanes on bare MgO(100), changing the amino group", "Core levels after adsorption of SiH3(NSi2H6) on bare oxides, changing the oxide"], "slab": "The slab was cut from the bulk crystal, with 3 planes, of which the lowest is held. Its back is bare and relaxed. Here its cell has 48 Mg, 48 O, 3 Si, 9 H and N in all, on 1.41 nm², which makes 0.71 of the added species per nm².", "definition": "A binding energy is the energy that takes one electron out of that atom's core shell, with the other electrons relaxed and the nuclei held, as in the main line of an X-ray photoelectron spectrum (XPS). It counts from the clean face's vacuum level, with the substrate's own lines held where they are on the clean face, as spectra are aligned in practice. A measured spectrum counts from the sample's Fermi level, and so lies several eV lower, so it's the distances between the lines here, the substrate's included, that compare with one. A shift is this line less the other, so that a positive one is a higher binding energy. Its initial-state part is the change in the depth of the shell's Kohn–Sham level without a hole, and its final-state part is the rest, which is negative where the hole is better screened. Satellites, multiplets and vibrations are left out.", "method": "Plane-wave PAW DFT in VASP 6.6.1, in r²SCAN, HSE06 and PBEsol, all on that one structure, with a cutoff of 450 eV, real-space projectors, Gaussian smearing of 0.05 eV, the Γ point, and the Coulomb kernel cut off across the vacuum. The PAW files are Mg_GW, O, Si_GW, H and N_GW. Each energy is the difference of two self-consistent total energies, with and without the hole (ΔSCF). The hole is spherical and has no spin, and the rest of the core is frozen. The runs have no spin. The electron leaves the slab. Our own classical correction turns the thin slab, with a hole in every cell, into a thick solid with one hole. It treats the hole as a charge in a layered dielectric (after Komsa and Pasquarello, Phys. Rev. Lett. 110, 095505, 2013), whose permittivity is the slab's own answer to a field in r²SCAN. With a hole the bands' fillings are held, with few or no empty bands, so VASP's warnings of too few bands and of their order are expected. The energy is minimised until a step gains under 3 meV, or for at most 16 steps (twice, if those still gain over 30), in PBEsol from the ground state's orbitals, and then in each other functional from the last one's. That aims at the state which grows out of the ground state, though where the hole pulls an empty level down, electrons can drift into it. Charges are Bader's, from critic2, and count the hole's own. They're only a rough guide to a shift, since a hole makes its atom's basin swell, and the border between two atoms of one element moves easily. So a species' gain of Bader electrons overstates what the hole draws from the slab, most of all where its atom is bonded to the surface. A bond here is a distance within about 0.4 Å of the sum of two covalent radii.", "scale": "The calculation gives only differences, so each functional is made to match one measured line of each element, which no shift depends on: Si 2p3/2 at 107.1 eV in SiH4 gas (our estimate from the 107.3 eV that Ozaki et al., 2016 give for Si 2p, which we take for the doublet's centre); N 1s at 405.52 eV in NH3 gas (as given by Jana and Herbert, 2023); Mg 2p3/2 at 49.5 eV from the Fermi level in magnesium (as given by the X-Ray Data Booklet), with HSE06 made to match r²SCAN on MgCp2 gas instead; O 1s at 539.9 eV in H2O gas (as given by Ozaki et al., 2016). ", "known_errors": "Our lab check was on OH, water and small molecules on oxides, half of them on TiO₂. r²SCAN missed 14 measured shifts between two lines of one element in one sample by 0.30 eV on average, or 11% of their mean size (HSE06 by 0.31 eV and PBEsol by 0.29 eV), and by 1.1 at most, and had the right sign in 14 of the 14 of 0.2 eV or more. It missed 4 distances between lines of unlike elements by 0.34 eV on average, or 0.16% (HSE06 by 0.26 eV and PBEsol by 0.53 eV), and by 0.5 at most. That met our own marks. It had no case like this one, with such a species on this sort of substrate, so these values' errors may be larger. The scale of Mg is set in a metallic crystal, and carries over to other materials less well. On such scales r²SCAN's binding energies of gases were off from measurements by -0.1 to +0.1 eV for Sn, -1.2 to -0.3 eV for Ti, -1.1 to -0.3 eV for Cr, +0.3 to +0.4 eV for Fe and +0.2 to +0.9 eV for Co (at most 0.3%), and no other element was tested. A distance between such a line and another element's has that error too, and shifts between like compounds should be surer. On the molecules by which we chose the PAW files, r²SCAN's shifts differed on average from those of all-electron PySCF, whose whole core relaxes, by 0.18 eV for Si (7%; 6 molecules; 0.11 eV in the final-state part alone), 0.04 eV for N (1%; 8 molecules; 0.02 eV in the final-state part alone), 0.29 eV for Mg (12%; 4 molecules; 0.07 eV in the final-state part alone) and 0.03 eV for O (2%; 8 molecules; 0.05 eV in the final-state part alone). In tests on a few insulators and semiconductors, a line moved by 0.03 eV on average and 0.16 at most with the holes twice as far apart, at the same coverage (21 holes, in PBEsol); by 0.03 eV on average and 0.10 at most with a thicker slab (9 holes, in PBEsol); by 0.01 eV on average and 0.08 at most with a finer k-mesh (15 holes, in PBEsol); by 0.03 eV on average and 0.13 at most with a cutoff of 600 eV and exact projectors (9 holes, in r²SCAN). Between our thin slabs of one compound, the distance of the substrate's own lines from each other varies by up to about 0.4 eV (0.7 in SrTiO₃). No shift of a surface species from a free molecule was checked against measurements, and such a one also has the error of the face's vacuum level. The lines are for this coverage, and include the field of the species in the other cells. In three PBEsol tests outside metals, a quarter of the coverage moved a line by 0.14 to 0.37 eV, or 14 to 27% of the species' change to the vacuum level. A line also depends on its structure: bonds 0.02 Å shorter moved one molecule's Hf 4f by 0.22 eV.", "substrate": {"about": "Its own lines are of a hole on one atom near the clean slab's middle, which is only 2 Å under its outermost atoms, moved by their initial-state shifts to the mean of that element's atoms there.", "binding_energy_eV": {"Mg 2p3/2": {"r²SCAN": 53.14, "HSE06": 53.14, "PBEsol": 53.01}, "O 1s": {"r²SCAN": 533.87, "HSE06": 533.69, "PBEsol": 534.04}}, "electronic_permittivity_in_the_slab's_middle_in_r²SCAN": 3.2, "change_of_the_vacuum_level_from_the_clean_face's_in_r²SCAN_eV": 0.48}, "lines": [{"line": "Si 2p3/2", "atom": "Si1", "which_is": "Si in SiH3(NSi2H6), bonded to 3 H and N, and to O of the surface", "atoms_like_it_with_itself": 1, "bond_lengths_ang": {"H": [1.54, 1.56, 1.56], "N": [1.82], "surface O": [1.7]}, "height_over_the_clean_face's_outermost_heavy_atom_ang": 1.8, "binding_energy_eV": {"r²SCAN": 105.58, "HSE06": 105.58, "PBEsol": 105.46}, "shifts": [{"from": "free SiH3(NSi2H6)'s Si bonded to 3 H and N", "eV": {"r²SCAN": -1.58, "HSE06": -1.57, "PBEsol": -1.64}, "initial-state_part_in_r²SCAN_eV": -0.25, "final-state_part_in_r²SCAN_eV": -1.33}], "in_r²SCAN": {"bader_charge_without_and_with_the_hole_e": [2.87, 2.3], "species'_gain_of_bader_electrons_with_the_hole": 0.3, "correction_for_the_hole's_images_already_included_eV": 2.13}}, {"line": "N 1s", "atom": "N2", "which_is": "N in SiH3(NSi2H6), bonded to 3 Si, and to Mg of the surface", "atoms_like_it_with_itself": 1, "bond_lengths_ang": {"Si": [1.76, 1.76, 1.82], "surface Mg": [2.43]}, "height_over_the_clean_face's_outermost_heavy_atom_ang": 2.4, "binding_energy_eV": {"r²SCAN": 402.33, "HSE06": 402.32, "PBEsol": 402.46}, "shifts": [{"from": "free SiH3(NSi2H6)'s N bonded to 3 Si", "eV": {"r²SCAN": -1.54, "HSE06": -1.55, "PBEsol": -1.55}, "initial-state_part_in_r²SCAN_eV": -0.31, "final-state_part_in_r²SCAN_eV": -1.23}], "in_r²SCAN": {"bader_charge_without_and_with_the_hole_e": [-2.3, -1.74], "species'_gain_of_bader_electrons_with_the_hole": 0.16, "correction_for_the_hole's_images_already_included_eV": 2.21}}, {"line": "Si 2p3/2", "atom": "Si3", "which_is": "Si in SiH3(NSi2H6), bonded to 3 H and N", "atoms_like_it_with_itself": 2, "bond_lengths_ang": {"H": [1.48, 1.49, 1.5], "N": [1.76]}, "height_over_the_clean_face's_outermost_heavy_atom_ang": 2.9, "binding_energy_eV": {"r²SCAN": 105.6, "HSE06": 105.61, "PBEsol": 105.52}, "shifts": [{"from": "free SiH3(NSi2H6)'s Si bonded to 3 H and N", "eV": {"r²SCAN": -1.55, "HSE06": -1.55, "PBEsol": -1.59}, "initial-state_part_in_r²SCAN_eV": -0.46, "final-state_part_in_r²SCAN_eV": -1.09}], "in_r²SCAN": {"bader_charge_without_and_with_the_hole_e": [2.74, 2.02], "species'_gain_of_bader_electrons_with_the_hole": 0.15, "correction_for_the_hole's_images_already_included_eV": 2.25}}, {"line": "Mg 2p3/2", "atom": "Mg4", "which_is": "surface Mg bonded to 5 O, and to N of the species", "atoms_like_it_with_itself": 1, "bond_lengths_ang": {"O": [2.01, 2.1, 2.1, 2.1, 2.24], "species N": [2.43]}, "height_over_the_clean_face's_outermost_heavy_atom_ang": 0.0, "binding_energy_eV": {"r²SCAN": 53.76, "HSE06": 53.78, "PBEsol": 53.6}, "shifts": [{"from": "the substrate's own line", "eV": {"r²SCAN": 0.62, "HSE06": 0.63, "PBEsol": 0.59}, "initial-state_part_in_r²SCAN_eV": 0.53, "final-state_part_in_r²SCAN_eV": 0.09}], "in_r²SCAN": {"bader_charge_without_and_with_the_hole_e": [1.67, 2.27], "correction_for_the_hole's_images_already_included_eV": 1.97}}, {"line": "O 1s", "atom": "O5", "which_is": "surface O bonded to 5 Mg, and to Si of the species", "atoms_like_it_with_itself": 1, "bond_lengths_ang": {"Mg": [2.21, 2.21, 2.21, 2.24, 2.26], "species Si": [1.7]}, "height_over_the_clean_face's_outermost_heavy_atom_ang": 0.1, "binding_energy_eV": {"r²SCAN": 535.52, "HSE06": 535.35, "PBEsol": 535.58}, "shifts": [{"from": "the substrate's own line", "eV": {"r²SCAN": 1.65, "HSE06": 1.65, "PBEsol": 1.54}, "initial-state_part_in_r²SCAN_eV": 1.63, "final-state_part_in_r²SCAN_eV": 0.02}], "in_r²SCAN": {"bader_charge_without_and_with_the_hole_e": [-1.69, -0.98], "correction_for_the_hole's_images_already_included_eV": 2.01}}], "agreement_of_the_functionals": {"shifts_whose_sign_they_agree_on": 5, "shifts_whose_sign_they_disagree_on": 0, "their_mean_span": "0.06 eV, or 4% of the shifts' mean size"}, "clean_face's_top_atoms'_binding_energies_in_r²SCAN_eV": ["O bonded to 5 Mg, 0.0 Å deep: 533.71", "Mg bonded to 5 O, 0.0 Å deep: 53.87"], "structure": {"about": "In Å, with z along the outward normal. The atoms with lines are numbered, and the rest of the species and the slab's nearest atoms follow.", "cell_ang": [[11.866, 0.0, 0.0], [0.0, 11.866, 0.0], [0.0, 0.0, 19.0]], "atoms": ["Si1 0.00 0.00 0.00", "N2 -1.23 -1.23 0.56", "Si3 -2.81 -0.74 1.13", "Mg4 -1.56 -1.56 -1.82", "O5 0.02 0.03 -1.70", "Si -0.73 -2.82 1.13", "H 0.70 -3.12 0.96", "H -1.54 -3.89 0.47", "H -1.06 -2.93 2.57", "H -3.89 -1.54 0.48", "H -2.92 -1.08 2.58", "H -3.11 0.70 0.97", "H 1.10 -1.10 0.13", "H 1.03 1.03 0.48", "H -1.10 1.10 0.13", "O -2.98 -2.98 -1.86", "Mg 1.58 -1.54 -1.80", "Mg -1.54 1.58 -1.80", "O -1.46 -1.45 -3.91", "O 0.01 -2.95 -1.84", "O -2.95 0.01 -1.84", "Mg 1.58 1.59 -1.82", "Mg 0.02 0.02 -3.96", "Mg -1.48 -4.45 -1.84", "Mg -4.45 -1.47 -1.84", "Mg -2.96 -2.96 -3.94", "O 2.99 0.03 -1.84", "O 0.03 2.99 -1.83", "Mg 0.01 -2.95 -3.92", "Mg -2.95 0.02 -3.92", "O -1.46 1.49 -3.91", "O 1.49 -1.45 -3.91", "O 1.49 1.49 -3.91", "Mg 1.50 -4.44 -1.86", "Mg -4.45 1.50 -1.86", "O 3.00 -2.97 -1.83", "O -2.97 3.00 -1.83", "O -2.95 -5.92 -1.82", "O -5.92 -2.95 -1.82"]}, "run_times": ["the ground state of a slab in VASP, in PBEsol and then r²SCAN and then HSE06, with its answer to a field (109 atoms): 680 s on 16 vCPUs (AMD EPYC).", "a core hole of a slab in VASP, in PBEsol and then r²SCAN and then HSE06, 5 runs (109 atoms): 251 to 404 s each on 16 vCPUs (AMD EPYC, Intel Xeon)."]}